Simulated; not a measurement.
{"formula": "MgNiIrAl", "space_group": "F-43m", "property": "magnetic moments under pressure", "method": {"name": "r²SCAN, from cells of slightly less and more volume with the shape and atoms relaxed, at 0 K", "program": "dft", "known_error": "In our tests of r²SCAN on three strongly magnetic metals, the net moment's fall with pressure was within 12% of the measured one in two of them, but three times too small in YFe₂, and in 29 crystals whose d ln m/d ln V was 1 or more, another meta-GGA found no magnetic order in half, and typically differed by a factor of two in the rest."}, "notes": ["The values leave out spin–orbit coupling."], "caution": "The crystal's structure or ground state is in some doubt; see the notes after the results.", "structure": {"cell": {"a": 5.975}, "sites": [["Mg", "4a", 0, 0, 0], ["Ni", "4c", 0.25, 0.25, 0.25], ["Ir", "4d", 0.75, 0.75, 0.75], ["Al", "4b", 0.5, 0.5, 0.5]], "relaxed_in": "r²SCAN", "starting_structure": "a calculated one from the Alexandria database"}, "values": {"log_moment_slope_with_log_volume": null, "hydrostatic_bulk_modulus_GPa": null}, "ground_state": {"method": "r²SCAN", "program": "dft", "energy_above_hull_meV_per_atom": 21, "magnetic_order": "antiferromagnetic", "kind_of_order_is_decided_in_this_method": false}, "notes_on_the_results": {"notes": ["The moments end in another state, even with no strain, so the numbers that follow may be far off, and don't count as results. With 2% less and more volume (steps of 0.02 in ln V), and the shape and atoms relaxed, in the same magnetic order, the pressure changes by +3.32 and −2.89 GPa, which is a bulk modulus of 155 GPa. The integral of the spin density's size, which is 0.10 μB per atom, changes by −57.24% when squeezed and by +64.56% when stretched, so d ln m/d ln V is 30.45.", "The remaining notes are on the crystal's structure and ground state.", "The magnetic order is undecided, since the lowest states are too close to rank with confidence. Only some starts reach its moments, and DFT often gives such a metal moments that the real one lacks, so this one's may not be real.", "In its magnetic order, a distortion strains the crystal by up to 0.3%, which is averaged out in the structure that is given."]}, "run_times": {"this_property": ["r²SCAN relaxation in a fixed cell, 10 runs (8 atoms, 810 k-points, spin-polarised, 1 step): 7 to 21 s each on 16 vCPUs, summing to 2.6 min."]}}